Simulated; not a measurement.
{"property": "segregation of a dopant, solute or vacancy to a planar fault", "host": "Ru", "host_structure": "hcp", "fault": "I2 stacking fault on (0 0 0 1)", "guest": "As on a site of Ru", "series": ["Guests on sites of Ru at the I2 stacking fault on (0 0 0 1) in hcp Ru"], "definition": "A segregation energy is that of the cell with the guest at a site, less that with it at the reference, 11.8 Å from the fault's middle. A negative one means that the fault binds the guest.", "method": "r²SCAN, with plane waves and PAW, in a fixed periodic cell of 144 sites, in which the faults lie 26 Å apart and the guest 9.4 Å from its images. The learned potential PET-MAD, which knows no charge, relaxed 15 starts, with the guest or its neighbours pushed off each site. r²SCAN relaxed every atom, from each ideal site, keeping each start's symmetry. The plane waves faded out smoothly about a cutoff of 450 eV, with Gaussian smearing of 0.2 eV, and energies are taken to zero width. It was relaxed on 4×4×1 k-points, and its energy is on 7×7×2. The DFT code's search for lower electronic states ran on each final structure, on the coarser mesh, and included magnetic ones. PBEsol and RPBE repeated the main sites as single points on r²SCAN's structures, at 360 and 360 eV. The structures were scaled by 0.996 for PBEsol and 1.011 for RPBE, which brings the pure host to that functional's own volume. There is no spin–orbit coupling, and no vibration or temperature. Neighbours are listed out to 3.22 Å, or to 1.22 times the nearest one's distance if that is more.", "known_errors": "No segregation energy has been checked directly. The changes that they imply in an intrinsic fault's energy missed their check against four measured alloys of Cu and Ag, with 5 to 10% of solute: all fell, as measured, but the median error was 75% (8 mJ/m²), and the three of Cu fell too far. Wider or longer cells, or denser k-meshes, moved the energies of ten substitutional solutes in nonmagnetic elemental metals by 0.005 eV (5%) on average, and at most by 0.02. Larger cells weren't tried in compounds. A search with three times the starts and no symmetry changed one of 13 cases drawn at random, none of them an interstitial, by over 0.01 eV. That was Ni in TiN, by 0.06, which can leave its site in several directions. A metal's expansion is an estimate, corrected by the finer mesh's stress and a guessed stiffness, and can differ by 0.05 Å from its relaxed structure's.", "segregation_energy_on_the_site_nearest_the_fault's_middle_eV": {"r2SCAN": -0.607, "PBEsol": -0.57, "RPBE": -0.555}, "sites": [{"height_ang": -1.11, "segregation_energy_eV": {"r2SCAN": -0.607, "PBEsol": -0.57, "RPBE": -0.555}, "r2SCAN": {"without_the_guest": {"stacking": "cubic", "neighbours_ang": "3 Ru at 2.643, 6 Ru at 2.704, 3 Ru at 2.720", "bader_charge_e": -0.01}, "neighbours_ang": "3 Ru at 2.697, 2 Ru at 2.712, 1 Ru at 2.724, 2 Ru at 2.767, 2 Ru at 2.777, 2 Ru at 2.784", "move_off_the_site_ang": 0.06, "bader_charge_e": -0.2, "segregation_on_the_coarser_mesh_eV": -0.548}}, {"height_ang": -3.25, "segregation_energy_eV": {"r2SCAN": -0.213, "PBEsol": -0.203, "RPBE": -0.193}, "r2SCAN": {"without_the_guest": {"stacking": "hexagonal", "neighbours_ang": "3 Ru at 2.627, 3 Ru at 2.643, 6 Ru at 2.704", "bader_charge_e": 0.01}, "neighbours_ang": "1 Ru at 2.671, 2 Ru at 2.677, 3 Ru at 2.696, 4 Ru at 2.723, 2 Ru at 2.730", "move_off_the_site_ang": 0.06, "bader_charge_e": -0.16, "segregation_on_the_coarser_mesh_eV": -0.212}}, {"height_ang": -5.36, "segregation_energy_eV": {"r2SCAN": 0.042}, "r2SCAN": {"without_the_guest": {"stacking": "hexagonal", "neighbours_ang": "3 Ru at 2.627, 3 Ru at 2.648, 6 Ru at 2.704", "bader_charge_e": 0.0}, "neighbours_ang": "6 Ru at 2.658, 2 Ru at 2.726, 2 Ru at 2.735, 2 Ru at 2.741", "move_off_the_site_ang": 0.02, "bader_charge_e": -0.15, "segregation_on_the_coarser_mesh_eV": 0.043}}, {"height_ang": -9.63, "segregation_energy_eV": {"r2SCAN": -0.025}, "r2SCAN": {"without_the_guest": {"stacking": "hexagonal", "neighbours_ang": "6 Ru at 2.643, 6 Ru at 2.704", "bader_charge_e": 0.0}, "neighbours_ang": "5 Ru at 2.666, 1 Ru at 2.670, 2 Ru at 2.729, 2 Ru at 2.735, 2 Ru at 2.740", "move_off_the_site_ang": 0.01, "bader_charge_e": -0.16, "segregation_on_the_coarser_mesh_eV": -0.027}}, {"height_ang": -11.76, "role": "the reference", "stands_at_eV": 0.0, "r2SCAN": {"without_the_guest": {"stacking": "hexagonal", "neighbours_ang": "6 Ru at 2.641, 6 Ru at 2.704", "bader_charge_e": 0.0}, "neighbours_ang": "3 Ru at 2.656, 3 Ru at 2.672, 2 Ru at 2.726, 2 Ru at 2.734, 2 Ru at 2.740", "move_off_the_site_ang": 0.01, "bader_charge_e": -0.16}}], "change_in_the_fault's_energy_for_each_percent_of_those_sites_mJ_per_m2": {"about": "It's an estimate for dilute guests spread at random, with no segregation. One part sums the energies on the 6 atomic planes of Ru nearest the fault, and is uncertain by about 3.8, from the reference alone. The other is from the fault's own stress, as each per cent changes the lattice by +0.032%, taken as alike along all axes.", "r2SCAN": -38.3, "its_parts": {"from_the_sites": -39.4}}, "relaxation_volume_at_the_reference_from_the_cell's_pressure_r2SCAN_ang3": 1.3, "clean_fault_r2SCAN": {"energy_mJ_per_m2": 661, "expansion_along_the_normal_ang": 0.08, "volume_for_each_site_ang3": 13.54}, "perfect_crystal_r2SCAN": {"space_group": "P6_3/mmc (194)", "unstrained_cell_to_which_the_indices_refer": {"a_ang": 2.704, "b_ang": 2.704, "c_ang": 4.263, "alpha": 90.0, "beta": 90.0, "gamma": 120.0}, "bulk_modulus_at_fixed_shape_and_sites_GPa": 338}, "structures_r2SCAN": {"about": "The atoms are those nearest the guest, in Å from it, with z along the fault's normal.", "cell_ang": [[8.113, -4.684, 0.0], [0.0, 9.368, 0.0], [-1.352, -0.781, 25.654]], "at_a_height_of_-1.11_ang": ["As 0.000 0.000 0.000", "Ru -1.348 -0.778 -2.199", "Ru 0.000 1.560 -2.201", "Ru 1.351 -0.780 -2.201", "Ru 0.008 -1.599 2.190", "Ru -1.381 0.806 2.190", "Ru 1.397 0.807 2.194", "Ru 1.371 2.403 -0.048", "Ru 2.767 -0.014 -0.048", "Ru 1.391 -2.403 -0.050", "Ru -1.385 2.406 -0.050", "Ru -1.404 -2.404 -0.049", "Ru -2.783 -0.014 -0.049", "Ru -2.689 -1.553 2.163", "Ru 2.705 -1.554 2.162", "Ru 0.007 3.119 2.162", "Ru 0.002 -3.114 -2.188", "Ru -2.696 1.559 -2.188", "Ru 2.700 1.559 -2.190", "Ru 0.001 0.000 -4.306", "Ru -1.351 -0.780 4.305", "Ru 0.001 1.561 4.306", "Ru 1.353 -0.780 4.306", "Ru -1.325 -3.886 2.174", "Ru -4.028 0.796 2.174", "Ru 1.342 -3.890 2.171", "Ru -2.697 3.107 2.171", "Ru 4.050 2.338 -0.065", "Ru -0.006 4.678 -0.065", "Ru 4.048 -2.344 -0.065"], "at_the_reference": ["As 0.000 0.000 0.000", "Ru 0.006 -1.566 2.145", "Ru -1.353 0.788 2.145", "Ru 1.363 0.787 2.141", "Ru 1.357 0.784 -2.163", "Ru 0.003 -1.564 -2.166", "Ru -1.353 0.785 -2.166", "Ru -1.372 -2.356 -0.012", "Ru -2.726 -0.010 -0.012", "Ru 1.386 -2.357 -0.011", "Ru -1.348 2.379 -0.011", "Ru 1.361 2.379 -0.012", "Ru 2.740 -0.011 -0.012", "Ru -2.704 -1.561 2.123", "Ru 2.713 -1.562 2.123", "Ru 0.004 3.130 2.123", "Ru -2.706 -1.563 -2.146", "Ru 2.708 -1.563 -2.146", "Ru 0.001 3.127 -2.146", "Ru 0.006 0.003 4.238", "Ru 0.002 0.001 -4.257", "Ru -1.346 -3.902 2.124", "Ru -4.052 0.785 2.124", "Ru 1.356 -3.903 2.125", "Ru -2.702 3.126 2.125", "Ru 1.354 -3.905 -2.147", "Ru -2.705 3.125 -2.147", "Ru 2.708 3.125 -2.146", "Ru 4.060 0.783 -2.146", "Ru 0.006 -4.676 -0.012"]}, "run_times": ["r²SCAN relaxation of the perfect crystal, in the DFT code (2 atoms): 19 s on 8 vCPUs (AMD EPYC).", "r²SCAN relaxation of a fault, with single points of it and of the perfect crystal, in the DFT code (12 atoms): 246 s on 16 vCPUs (AMD EPYC).", "a search of a guest's sites and forms on the learned potential PET-MAD (144 atoms): 43 s on 16 vCPUs (Intel Xeon).", "r²SCAN runs of the wide cell without a guest, in the DFT code, 2 runs (144 atoms): 134 to 395 s each on 16 vCPUs (AMD EPYC).", "r²SCAN relaxation and single point of a guest at one site, in the DFT code, 5 runs (144 atoms): 2,129 to 2,222 s each on 16 vCPUs (AMD EPYC).", "PBEsol search for the perfect crystal's volume, in the DFT code (2 atoms): 7 s on 8 vCPUs (AMD EPYC).", "PBEsol single points on r²SCAN's structures, in the DFT code, 3 runs (144 atoms): 821 to 1,016 s each on 16 vCPUs (AMD EPYC).", "RPBE search for the perfect crystal's volume, in the DFT code (2 atoms): 9 s on 8 vCPUs (AMD EPYC).", "RPBE single points on r²SCAN's structures, in the DFT code, 3 runs (144 atoms): 863 to 1,001 s each on 16 vCPUs (AMD EPYC)."]}